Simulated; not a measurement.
{"formula": "BaCu3Pd4O12", "space_group": "Im-3", "property": "relaxed structure and formation energy", "method": {"name": "r²SCAN", "program": "dft", "known_error": "On oxides and halides in our tests, it missed measured formation enthalpies by 0.07 eV per atom and volumes by 1% on average. Its competing phases and elements may have used any of our builds. Put on one zero, their energies agreed within 0.13 meV per atom in nine of ten, but about one magnetic run in fifty ended in another state."}, "notes": ["A learned potential took the relaxation's first steps, and DFT finished it. No distortion of lower symmetry was looked for, except any that an order of spins or orbitals brings, so the crystal may be unstable against one.", "The hull is built from a list of measured and predicted phases of these elements, in the same method. Most of those were relaxed by a learned potential and then loosely by DFT, which in a few left the potential's cell as it was.", "In our tests the cohesive energies of 22 transition metals missed by 0.4 eV per atom on average, and a compound carries its elements' errors in proportion.", "The states at the Fermi level are averaged over about 0.1 eV.", "The formation energy is relative to bcc Ba, fcc Cu, fcc Pd (ferromagnetic in r²SCAN, unlike the real metal; the moments lower that metal by about 10 meV per Pd atom) and O₂ molecules.", "Our list of phases has no other structure of this formula, so none was compared.", "r²SCAN binds monovalent Cu in oxides too weakly against divalent Cu and the metal, by about 0.1 eV for each Cu atom in our test against measurement. So it makes Cu₂O unstable against CuO and Cu, though the real one is stable."], "caution": "Some of these results are doubtful; see the notes after them.", "structure": {"cell": {"a": 7.55}, "sites": [["Ba", "2a", 0, 0, 0], ["Cu", "6b", 0, 0.5, 0.5], ["Pd", "8c", 0.25, 0.25, 0.25], ["O", "24g", 0, 0.1731, 0.3225]], "relaxed_in": "r²SCAN", "before_relaxation": {"source": "a calculated one from the Alexandria database", "space_group": "Im-3", "cell": {"a": 7.663}, "sites": [["Ba", "2a", 0, 0, 0], ["Cu", "6b", 0, 0.5, 0.5], ["Pd", "8c", 0.25, 0.25, 0.25], ["O", "24g", 0, 0.1722, 0.3224]]}}, "values": {"formation_energy_eV_per_atom": -0.833, "energy_above_hull_meV_per_atom": 33, "cohesive_energy_eV_per_atom": 4.04, "band_gap_eV": 0.0, "states_at_fermi_level_per_eV_per_atom": 0.38, "unenhanced_sommerfeld_coefficient_mJ_per_K2_per_mol_of_atoms": 0.89, "density_g_per_cm3": 7.3, "volume_Å3_per_atom": 10.76, "magnetic_order": "none", "dimensions_of_bonding": 3, "is_polar": false, "nearest_neighbours_Å": {"Cu–O": 1.87, "Pd–O": 2.05, "Ba–O": 2.76}, "neighbours": {"Ba": "12 O at 2.76 Å [BaO₁₂ icosahedron]", "Cu": "4 O at 1.87 Å [CuO₄ square]", "Pd": "6 O at 2.05 Å [PdO₆ octahedron, angles 87 to 93°]", "O": "1 Cu at 1.87 Å, 2 Pd at 2.05 Å and 1 Ba at 2.76 Å"}, "shortest_distances_of_other_pairs_Å": {"Ba–Pd": 3.27, "Cu–Pd": 3.27, "Ba–Cu": 3.78, "Cu–Cu": 3.78, "Pd–Pd": 3.78}, "lowest_mixture_of_other_formulas": [{"formula": "BaPd8O16", "space_group": "P2/c", "share_of_atoms": 0.625, "formation_energy_eV_per_atom": -0.733, "structure_is_by_analogy": true}, {"formula": "CuO", "space_group": "C2/c", "share_of_atoms": 0.2, "formation_energy_eV_per_atom": -0.771, "structure_is_from": "the Materials Project"}, {"formula": "BaCu2O4", "space_group": "Cmmm", "share_of_atoms": 0.175, "formation_energy_eV_per_atom": -1.446, "structure_is_from": "our own calculations"}], "energy_above_that_mixture_meV_per_atom": 33}, "notes_on_the_results": {"notes": ["Through its 12 O, Ba shares faces with 8 Pd, and edges with 6 Cu. Through its 4 O, Cu shares edges with 2 Ba, and corners with 8 Pd. Through its 6 O, Pd shares faces with 2 Ba, and corners with 6 Cu and 6 Pd (Pd–O–Pd 134°).", "Weak moments appear on a coarse mesh of k-points, but not on the finest.", "By the formula's charges, there are holes on its Cu or its anions, which r²SCAN may spread too far. So the real crystal may have moments or a gap, as most other salts with such holes do in our calculations."]}, "run_times": {"relaxation_and_ground_state": ["The learned potential PET-MAD, first guess at the structure, which DFT may not use (20 atoms): 12 s on 4 vCPUs (AMD EPYC).", "r²SCAN single point, 8 runs (20 atoms): from 8 s (5×5×5 k-mesh, light settings) to 16 s (108 k-points, spin-polarised, light settings) on 4 vCPUs, summing to 1.7 min.", "r²SCAN single point, 10 runs (spin-polarised): from 11 s (20 atoms, 5×5×5 k-mesh, light settings) to 30 s (20 atoms, 8×8×8 k-mesh) on 16 vCPUs, summing to 2.9 min.", "r²SCAN relaxation, 2 runs (20 atoms, 6×6×6 k-mesh, spin-polarised, 5 steps): 15 s each on 16 vCPUs (AMD EPYC).", "r²SCAN single point with band energies (20 atoms, 6×6×6 k-mesh, bands at 57 k-points): 9 s on 16 vCPUs (AMD EPYC).", "Together these used 64 vCPU-minutes."]}}